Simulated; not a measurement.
{"formula": "TiFe4Si2", "space_group": "P4_2/mnm", "property": "optical response and colour of a metal", "method": {"name": "r²SCAN", "program": "dft", "known_error": "In our tests on 21 metals, its reflectance near 633 nm missed the measured one by 4 percentage points in the median, but by 19 to 28 in copper, TiN and AuAl₂, and in an earlier test by 38 in VN."}, "notes": ["The spectrum is that of independent particles, without local fields or spin–orbit coupling. The free electrons' damping isn't calculated, but taken as 0.1 eV. The transitions between bands are smeared by 0.1 eV, and their lifetimes, which would smooth peaks and dips, are left out.", "A reflectance is a flat surface's at normal incidence, and the colour is that of its mirror reflection in daylight. They and ε are means over polarisations. The film is free-standing and has that mean ε, and the sunlight is AM1.5G. The sphere is far smaller than the wavelength, and a value for a range is a mean over photon energy.", "These are the figures of the magnetic order that is given, and can change much with that order. The plasma energy and colour can be far off if the moments are false.", "The lowest plasmon is taken as the first energy at which ε₁ rises through zero with an ε₂ under 2, or under 5 if that zero is sharp. The strongest peak of energy loss can lie far higher. Over 8 eV ε₁ often grazes zero, so the plasmon can be many eV wide, and another zero could have counted. Its energy hasn't been tested against measurement.", "The remaining notes are on the crystal's structure and ground state.", "r²SCAN puts the magnetic metals Cr, Fe and Co too low in energy beside many of their compounds, so one that has been made can seem unstable, most of all where that element is among its competing phases.", "r²SCAN can give a metal moments that are too large, or that the real one lacks, and can choose the wrong order."], "values": {"unscreened_plasma_energy_of_free_electrons_eV": 3.08, "least_unscreened_plasma_energy_over_polarisations_eV": 2.4, "polarisation_of_plasmon_and_onset": "along c", "lowest_plasmon_eV": 18.86, "interband_onset_eV": null, "reflectance_percent": {"450 nm": 55, "550 nm": 58, "633 nm": 59, "650 nm": 59}, "permittivity_at_633_nm": {"ε1": -1.7, "ε2": 27}, "interband_ε2": {"0.5 eV": 89, "0.75 eV": 46, "1 eV": 35, "1.25 eV": 32, "1.5 eV": 34, "2 eV": 26, "3 eV": 13, "5 eV": 7.6}, "plasmonic_quality_−ε1/ε2_at_633_nm": 0.06, "colour_CIELAB": {"L*": 81, "a*": 0, "b*": 3, "C*": 3}, "sunlight_absorbed_by_an_opaque_piece_percent": 40, "daylight_through_a_10_nm_film_percent": 20, "width_of_hyperbolic_range_eV": 0.0, "absorption_of_a_small_sphere_in_water_um2_per_um3": {"400 to 700 nm": 15, "700 to 1350 nm": 4.3}, "mean_interband_ε2_from_800_to_2500_nm": 42}, "structure": {"cell": {"a": 6.749, "c": 3.893}, "sites": [["Ti", "2a", 0, 0, 0], ["Fe", "8i", 0.14, 0.6067, 0], ["Si", "4f", 0.2882, 0.2882, 0]], "relaxed_in": "r²SCAN", "starting_structure": "a guess, made by putting other elements into a structure that a learned potential had relaxed, and scaling its cell"}, "ground_state": {"method": "r²SCAN", "program": "dft", "energy_above_hull_meV_per_atom": 121, "magnetic_order": "ferromagnetic"}, "notes_on_the_results": {"notes": ["The free electrons' plasma energy is 3.08 eV (2.4 across c and 4.1 along c). The plasmon is given for light polarised along c, where the crystal conducts best. That polarisation's ε₁ first rises through zero at 1.84 eV, but with an ε₂ of 21 that is too damped to count as a plasmon. The lowest zero that is sharp, or has little loss, is the plasmon at 18.86 eV.", "For light polarised along c, the ε₂ of the transitions between bands is already over 1 at 0.3 eV, the lowest energy that is looked at, so no onset is given. A clear window, in which it stays under 1 just above the plasmon, is looked for only where the plasmon lies under 5 eV.", "At 633 nm, depending on the polarisation, it reflects 61% across c and 56% along c, a contrast of 5 points.", "The absorption of a small sphere of it in water has no strong, clear peak between 0.5 and 5 eV, but rises to 55 μm² per μm³ by 5 eV. The sphere's plasmon needs ε₁ near −3.5 and a small ε₂.", "From 0.75 eV to 1.70 eV, ε₁ is negative for one polarisation and positive for another, and that is the widest of several such stretches. But to count as hyperbolic it has to be larger in size than ε₂ in both, and no such range is 0.05 eV wide. Within that stretch it comes nearest at 1.00 eV, where ε is 11 + 37i across c and −19 + 34i along c."]}, "run_times": {"this_property": ["r²SCAN single point with independent-particle optics (14 atoms, 512 k-points, 203 bands, k·p interpolation between the k-points, spin-polarised): 1.7 min on 16 vCPUs (AMD EPYC)."]}}